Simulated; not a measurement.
{"formula": "C8H10CuN4O6", "space_group": "P-1", "property": "magnetic ground state among collinear orders", "method": {"name": "r²SCAN+rVV10", "program": "dft", "known_error": "On insulators without a U in our tests, it told rightly whether a magnet has a net moment or is an antiferromagnet in 124 of 135, missed measured ordered moments by 0.4 μB on average, and gave an order to 9 of 22 that really have none. Its competing phases and elements may have used any of our builds. Put on one zero, their energies agreed within 0.13 meV per atom in nine of ten, but about one magnetic run in fifty ended in another state."}, "notes": ["The moments are spins alone, and a site's is that within a sphere whose radius is about 0.4 of its atom's shortest bond.", "A label such as O2 counts that element's sites, in the structure's order.", "r²SCAN binds monovalent Cu in oxides too weakly against divalent Cu and the metal, by about 0.1 eV for each Cu atom in our test against measurement. So it makes Cu₂O unstable against CuO and Cu, though the real one is stable.", "This is the lowest state found from 17 collinear starts.", "Without a U, the gap in r²SCAN+rVV10 of a compound with moments on an open d shell can be several times too narrow."], "caution": "Some of these results are doubtful; see the notes after them.", "structure": {"cell": {"a": 6.793, "b": 9.031, "c": 9.794, "alpha": 103.28, "beta": 107.57, "gamma": 103.25}, "sites": [["Cu", "2i", 0.2246, 0.354, 0.1259], ["C", "2i", 0.1793, 0.0727, 0.2646], ["C", "2i", 0.1715, 0.0686, 0.4021], ["C", "2i", 0.2159, 0.3135, 0.3953], ["C", "2i", 0.241, 0.4797, 0.417], ["C", "2i", 0.2686, 0.397, 0.869], ["C", "2i", 0.2815, 0.6931, 0.3485], ["C", "2i", 0.2893, 0.7375, 0.4942], ["C", "2i", 0.3011, 0.2331, 0.8726], ["O", "2i", 0.1356, 0.7481, 0.9989], ["O", "2i", 0.2538, 0.4781, 0.9892], ["O", "2i", 0.2621, 0.4397, 0.7573], ["O", "2i", 0.2981, 0.1986, 0.9917], ["O", "2i", 0.3274, 0.1484, 0.7658], ["O", "2i", 0.3411, 0.8605, 0.8272], ["N", "2i", 0.2089, 0.2268, 0.2627], ["N", "2i", 0.1943, 0.2211, 0.4826], ["N", "2i", 0.2516, 0.532, 0.3016], ["N", "2i", 0.2626, 0.6012, 0.5353], ["H", "2i", 0.1854, 0.6544, 0.9977], ["H", "2i", 0.1655, 0.9764, 0.1699], ["H", "2i", 0.1501, 0.972, 0.4485], ["H", "2i", 0.1997, 0.7978, 0.9358], ["H", "2i", 0.2179, 0.2643, 0.595], ["H", "2i", 0.2659, 0.5943, 0.6384], ["H", "2i", 0.2997, 0.7654, 0.2767], ["H", "2i", 0.3182, 0.8513, 0.5743], ["H", "2i", 0.3472, 0.9664, 0.8162], ["H", "2i", 0.4868, 0.8695, 0.8918]], "relaxed_in": "r²SCAN+rVV10", "starting_structure": "a measured one from the Crystallography Open Database"}, "values": {"magnetic_order": "ferromagnetic", "kind_of_order_is_decided_in_this_method": false, "net_moment_μB_per_formula_unit": 1.0, "magnetisation_T": 0.044, "site_moments_μB": {"Cu": 0.69, "O2": 0.05, "O4": 0.06, "N1": 0.05, "N3": 0.04}}, "ground_state": {"method": "r²SCAN+rVV10", "program": "dft", "energy_above_hull_meV_per_atom": 153}, "notes_on_the_results": {"notes": ["The lowest orders that were compared lie within 1 meV per magnetic atom of each other, so in this method the crystal would order only below about 10 K, if at all, unless other pairs of spins couple more strongly.", "Its volume ends 6% smaller than in the measured structure from which it began. The calculation leaves out thermal and zero-point expansion.", "The magnetic order is undecided, since the lowest states are too close to rank with confidence. One of them has opposed spins and no net moment, and the values are for another."]}}